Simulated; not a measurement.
{"formula": "BaCa(CO3)2", "space_group": "P2_1/m", "property": "point defect", "of": {"defect": "K on Ba's site"}, "method": {"name": "HSE06 supercell at one k-point, with the atoms held where r²SCAN left them after a search in PBEsol, and corrected for its size", "program": "VASP 6.6.1, with our DFT code for the band gap and the permittivities, and pydefect 0.10.1 for the correction", "known_error": "Only two deep acceptors' levels were checked, which were 0.06 and 0.13 eV deeper than measured; it binds localised holes less deeply than our study in r²SCAN, by up to 2 eV in the widest gaps."}, "notes": ["Charges from +1 to −1 were calculated, in a supercell of 80 atoms whose images lie 10.3 Å apart. There, at one mean-value k-point, away from Γ, VASP relaxed six defect structures with PBEsol, and then, with r²SCAN, the best at each charge that the defect held. A relaxation stops, often at its first step in the second functional, once it is predicted to gain under 4 meV more in the first or 8 meV in the second, and that gain is counted. One that runs out of steps may have up to 50 meV left. The size correction (after Kumagai and Oba) uses a static permittivity of 7.4 to 9.6 by axis.", "Only the nearest neighbours are listed, so longer bonds may be left out.", "The remaining notes are on the crystal's structure and ground state.", "The gap in r²SCAN is typically 20 to 30% too narrow, by our tests."], "caution": "Some of these results are doubtful; see the notes after them.", "structure": {"cell": {"a": 6.541, "b": 5.249, "c": 8.094, "beta": 106.21}, "sites": [["Ba", "2e", 0.2102, 0.25, 0.3518], ["Ca", "2e", 0.3038, 0.25, 0.8767], ["C", "2e", 0.7478, 0.25, 0.399], ["C", "2e", 0.7531, 0.25, 0.8854], ["O", "2e", 0.64, 0.25, 0.5085], ["O", "2e", 0.9374, 0.25, 0.8638], ["O", "4f", 0.1923, 0.5382, 0.6538], ["O", "4f", 0.3475, 0.5394, 0.1064]], "relaxed_in": "r²SCAN", "starting_structure": "a measured one from the Crystallography Open Database"}, "values": {"host_band_gap_eV": 6.72, "stable_charges": [0, -1], "further_charges_may_be_stable": true, "transition_levels": [{"charges": "0/-1", "above_valence_band_eV": null, "below_conduction_band_eV": null}]}, "ground_state": {"method": "r²SCAN", "program": "our DFT code", "energy_above_hull_meV_per_atom": 0, "magnetic_order": "none"}, "notes_on_the_results": {"notes": ["VASP then ran HSE06 on two of the defect's structures and on the perfect cell, with the atoms held. Those are the states that were stable in r²SCAN or might become so, and the hybrid hasn't tested any other charge. The valence-band top is the perfect cell's highest level, moved by r²SCAN's step from its k-point to the true top, and the gap of 6.7 eV is HSE06's by our DFT code.", "As the Fermi level rises through the gap, the defect's charge goes from 0 to −1. (0/−1) isn't settled: at a charge of 0, the study in r²SCAN, with self-interaction taken out, traps its hole, and the hybrid binds it less than that study does, and by under 0.6 eV if at all, on a structure from that study. It isn't known whether the defect can turn positive.", "Counting from the valence-band top, the study from r²SCAN's energies, in the same gap, has (0/−1) at 1.48 eV. That study's energy at a charge of 0 isn't plain r²SCAN's, whose self-interaction tends to spread a carrier. The trapped hole's energy is taken from its orbital, as calculated in the same structure without that carrier.", "At a charge of −1, it has 11 O at 2.81 to 3.30 Å and 6 C at 3.19 to 3.41 Å, where Ba had 11 O at 2.74 to 3.15 Å and 6 C at 3.15 to 3.43 Å.", "With self-interaction taken out, the study in r²SCAN traps a hole 1.48 eV from the valence-band top, at a charge of 0. Methods can differ by half an eV or more on such a carrier, even on one structure.", "These further numbers aren't settled. A state at a charge of 0 isn't counted, since a carrier is bound less than in r²SCAN with its self-interaction taken out. If it is counted, then by HSE06's own states, at 0 and −1, (0/−1) lies 0.44 eV above the valence-band top.", "No starting structure put a second hole into the first one's distortion, so a state with two may lie lower than any here, which would deepen its level or add one.", "HSE06 often makes so wide a gap too narrow, by a few tenths of an eV or, in the widest, by over 2 eV, so levels may lie further from one edge or both than is given, and one just inside the true gap may be missed."]}, "run_times": {"this_property": ["Our DFT code, r²SCAN single point (20 atoms, 36 k-points): 9 s on 4 vCPUs (AMD EPYC).", "Our DFT code, HSE06 single point with band energies (20 atoms, 24 k-points, bands at 2 k-points): 53 s on 16 vCPUs (AMD EPYC).", "Our DFT code, r²SCAN single point with band energies (20 atoms, 72 k-points, bands at 4 k-points): 15 s on 4 vCPUs (AMD EPYC).", "Our DFT code, r²SCAN DFPT Γ-point phonons, permittivity and Born charges with their ground state (20 atoms, 36 k-points, further k-points of its own for the field's response): 36 s on 16 vCPUs (AMD EPYC).", "pydefect, finite-size charge corrections, 15 runs: 2 to 3 s each on 4 vCPUs, summing to 33 s.", "Its runs, timed or not, include those on the perfect crystal, and the semilocal search for the defect's structures."]}}